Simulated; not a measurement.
{"formula": "MgTiO3", "space_group": "R-3", "property": "the elastic constants, and the bulk, shear and Young's moduli", "method": {"name": "small strains, starting from the crystal as relaxed in revPBE+D3", "program": "our DFT code", "run_in": "revPBE+D3", "as_run": ["Our DFT code strained the relaxed crystal, in revPBE+D3."], "in_general": "The cell is strained slightly along each independent direction, its atoms are relaxed, and the elastic constants are read from the stresses, in the ground state's own method and magnetic order. The moduli are Hill's means for a dense polycrystal at 0 K. They say how a perfect crystal gives at first, and nothing of when it yields or breaks. Our DFT code, VASP or ABINIT gives the forces and stresses, and our own scripts fit the constants to them. Outside our DFT code they also relax the atoms, and they correct VASP's stress for its cutoff."}, "notes": ["Our DFT code strained the relaxed crystal, in revPBE+D3."], "structure": {"cell": {"a": 5.06, "c": 13.854}, "sites": [["Mg", "6c", 0, 0, 0.1449], ["Ti", "6c", 0, 0, 0.3565], ["O", "18f", 0.0175, 0.3707, 0.9197]], "relaxed_in": "revPBE+D3", "starting_structure": "a measured one from the Crystallography Open Database"}, "values": {"bulk_modulus_in_GPa": 169, "shear_modulus_in_GPa": 89, "Young's_modulus_in_GPa": 228}, "notes_on_the_results": {"notes": ["Elastic constants in GPa (atoms relaxed under strains of about 1%, x along a and y in the plane of a and b): C₁₁ = 324, C₁₂ = 139, C₁₃ = 88.8, C₃₃ = 263, C₄₄ = 82.3, C₁₄ = 14.0, C₁₅ = 6.8.", "A polycrystal, by Hill's mean: bulk modulus 169 GPa, shear modulus 89.2 GPa, Young's modulus 228 GPa, Poisson's ratio 0.28."]}, "run_times": {"this_calculation": ["Our DFT code, revPBE+D3 relaxation in a fixed cell for the elastic constants, 4 runs (10 atoms, 6×6×6 k-mesh): from 11 s (6 steps) to 20 s (5 steps) on 16 vCPUs, summing to 64 s."]}}